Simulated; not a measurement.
{"formula": "BaZrNb2O8", "space_group": "P-3m1", "property": "orbital make-up of the electronic states", "method": {"name": "r²SCAN, with Löwdin's projections of the states", "program": "our DFT code", "known_error": "In our tests on 61 crystals, our DFT code and VASP agreed within 0.05 eV on a centre and 1 point on a share nine times in ten, but another choice of orbitals often changes a share by 10 to 60% of itself, and typically moves a centre by 0.1 eV, or by 0.3 for an early metal's d and 0.7 for a metal's p."}, "notes": ["Our DFT code projects the states on free atoms' orbitals, made orthogonal by Löwdin's method, and our own script averages over energy, so counts and shares are approximate.", "A shell's centre is the mean energy of the middle 80% of its filled states, over all its element's atoms, and its marks are the means around their 10% and 90% points. Its count includes its share of the bonds, so a formally empty shell has one too.", "What a shell has below the lowest energy that is counted, as in the 2s bands of N, O and F, is left out, so its count can be short.", "Energies are from the valence-band top, and states are counted down to −12 eV, or −17 for Ba 5p. A shell may have gaps between its marks, so its centre is a mean and needn't be a level. Weight in a distant band can pull a mark far out, and the centre too.", "The shares of the highest filled and the lowest empty state are means over any states that are degenerate with them. Those within 0.3 eV can differ, since a flatter band nearby can outweigh that state.", "The rest of the states lies in shells that aren't named, such as most elements' outer s, or in no orbital, as between the atoms. Most metals' empty p shells aren't projected on, so their neighbours' counts and shares take in part of that weight.", "The empty d shell of Ba is projected on for the shares, and not for the counts.", "The d shell of Ba is wide enough to take in part of the neighbours' states, so its weight in the filled states can be too high.", "These states are calculated without spin–orbit coupling, which would split Ba 5p.", "The remaining notes are on the crystal's structure and ground state.", "In a wide-gap oxide of Ti, V, Nb, Ta, Mo or W, the gap in r²SCAN is typically 0 to 15% below the measured edge of absorption, by our tests."], "values": {"filled_shells": {"Ba 5p": {"electrons_per_atom": 6.0, "centre_eV": -10.27, "lower_mark_eV": -10.3, "upper_mark_eV": -9.8}, "Zr 4d": {"electrons_per_atom": 1.7, "centre_eV": -2.91, "lower_mark_eV": -3.8, "upper_mark_eV": -1.3}, "Nb 4d": {"electrons_per_atom": 2.7, "centre_eV": -2.66, "lower_mark_eV": -3.8, "upper_mark_eV": -1.4}, "O 2p": {"electrons_per_atom": 4.9, "centre_eV": -1.59, "lower_mark_eV": -3.4, "upper_mark_eV": -0.3}}, "shares_within_0.3_eV_of_the_valence_band_top_percent": {"O 2p": 96, "Nb 4d": 1, "Ba 5d": 1, "the rest": 2}, "shares_within_0.3_eV_of_the_conduction_band_bottom_percent": {"Nb 4d": 45, "Zr 4d": 42, "O 2p": 9, "Ba 5d": 1, "the rest": 3}, "shares_of_the_highest_filled_state_percent": {"O 2p": 97, "Ba 5d": 1, "the rest": 1}, "shares_of_the_lowest_empty_state_percent": {"Nb 4d": 48, "Zr 4d": 43, "O 2p": 5, "Ba 5d": 1, "the rest": 2}}, "structure": {"cell": {"a": 5.902, "c": 7.245}, "sites": [["Ba", "1a", 0, 0, 0], ["Zr", "1b", 0, 0, 0.5], ["Nb", "2d", "1/3", "2/3", 0.2437], ["O", "2d", "1/3", "2/3", -0.0013], ["O", "6i", 0.1583, 0.8417, 0.319]], "relaxed_in": "r²SCAN", "starting_structure": "a calculated one from the Alexandria database"}, "ground_state": {"method": "r²SCAN", "program": "our DFT code", "energy_above_hull_meV_per_atom": 127, "magnetic_order": "none"}, "notes_on_the_results": {"notes": ["The highest energy at which Ba 5p holds most of the states is −10.14 eV, and the next band begins 6.20 eV above that."]}, "run_times": {"this_property": ["Our DFT code, r²SCAN single point with density of states, 2 runs (12 atoms, 100 k-points, 968-point k-mesh for the density of states): 11 to 13 s each on 16 vCPUs (AMD EPYC).", "Of these, the runs added for the analysis of the shells (methods run: r²SCAN) used 2.9 vCPU-minutes.", "Of these, the runs added for the analysis of the band edges (methods run: r²SCAN) used 3.5 vCPU-minutes.", "A calculation may also rest on runs that weren't added for it."]}}